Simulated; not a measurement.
{"formula": "Cs2RbPb2Cl7", "space_group": "I4/mmm", "property": "Bader charges", "method": {"name": "r²SCAN+rVV10, with Bader's analysis of the density", "program": "our DFT code", "known_error": "In our tests on over 100 crystals, our DFT code's and VASP's mean charges of an element differed by 0.01 e in the median, and by about 0.3 e at most, in perchlorates, where our DFT code's match a calculation with all the electrons."}, "notes": ["A Bader charge is not an oxidation state: in a salt it's usually smaller, and in an alloy it also counts how the atoms share the space.", "Our own script averages the atoms' charges, and gives any maximum of the density on a bond between two like atoms of a non-metal or metalloid to those atoms.", "The values leave out spin–orbit coupling.", "The remaining notes are on the crystal's structure and ground state.", "Without spin–orbit coupling, the gap in r²SCAN+rVV10 of a halide of Tl or Pb is typically about 10% too narrow.", "With spin–orbit coupling a gap in r²SCAN+rVV10 is usually too narrow, so it needn't be nearer the real one than the gap without."], "structure": {"cell": {"a": 5.593, "c": 28.097}, "sites": [["Cs", "4e", 0, 0, 0.1791], ["Rb", "2a", 0, 0, 0], ["Pb", "4e", 0, 0, 0.3994], ["Cl", "2b", 0, 0, 0.5], ["Cl", "4e", 0, 0, 0.2988], ["Cl", "8g", 0, 0.5, 0.0926]], "relaxed_in": "r²SCAN+rVV10", "starting_structure": "a calculated one from the Alexandria database"}, "values": {"mean_charges_e": {"Cs": 0.89, "Rb": 0.91, "Pb": 1.3, "Cl": -0.76}, "mean_basin_volumes_Å3": {"Cs": 41.4, "Rb": 33.6, "Pb": 22.6, "Cl": 37.0}}, "ground_state": {"method": "r²SCAN+rVV10", "program": "our DFT code", "energy_above_hull_meV_per_atom": 49, "magnetic_order": "none"}, "notes_on_the_results": {"notes": ["The basins leave out 4% of the cell, where the density is under 0.001 electrons per bohr³."]}, "run_times": {"this_property": ["Our DFT code, r²SCAN+rVV10 single point with Bader charges (12 atoms, 100 k-points): 29 s on 4 vCPUs (Intel Xeon)."]}}